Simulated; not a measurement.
{"formula": "Ba5Ir2", "space_group": "C2/c", "property": "Bader charges", "method": {"name": "r²SCAN, with Bader's analysis of the density", "program": "our DFT code", "known_error": "In our tests on over 100 crystals, our DFT code's and VASP's mean charges of an element differed by 0.01 e in the median, and by about 0.3 e at most, in perchlorates, where our DFT code's match a calculation with all the electrons."}, "notes": ["Sites are numbered by element in the order of the structure's list, and are given only where an element's atoms differ by 0.05 e or more.", "A Bader charge is not an oxidation state: in a salt it's usually smaller, and in an alloy it also counts how the atoms share the space.", "Our own script averages the atoms' charges, and gives any maximum of the density on a bond between two like atoms of a non-metal or metalloid to those atoms.", "Electrons between the atoms, as in an electride, count as an atom's unless the density has a maximum there.", "The values leave out spin–orbit coupling."], "values": {"mean_charges_e": {"Ba": 0.83, "Ir": -2.08}, "charges_of_unlike_sites_e": {"Ba1": 0.98, "Ba2": 0.85, "Ba3": 0.73}, "mean_basin_volumes_Å3": {"Ba": 36.1, "Ir": 43.1}}, "structure": {"cell": {"a": 17.604, "b": 7.409, "c": 8.203, "beta": 94.04}, "sites": [["Ba", "4e", 0, 0.0479, 0.25], ["Ba", "8f", 0.0888, 0.4035, 0.9087], ["Ba", "8f", 0.2128, 0.0725, 0.3352], ["Ir", "8f", 0.1088, 0.2255, 0.5768]], "relaxed_in": "r²SCAN", "starting_structure": "a calculated one, made by putting other elements into a structure from the Materials Project or the Crystallography Open Database and relaxing it with the learned potential PET-OMat"}, "ground_state": {"method": "r²SCAN", "program": "our DFT code", "energy_above_hull_meV_per_atom": 70, "magnetic_order": "none"}, "run_times": {"this_property": ["Our DFT code, r²SCAN single point with Bader charges (14 atoms, 162 k-points): 22 s on 16 vCPUs (AMD EPYC)."]}}